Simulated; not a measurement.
{"reaction": "Si(CH2Ph)F3 → SiF3 + CH2Ph", "what": "Loss of CH2Ph from (benzyl)trifluorosilane as a radical, in the gas", "ligands": {"CH2Ph": "benzyl"}, "about": "Each species is calculated as one uncharged molecule in vacuum, in its lowest form found, whatever its form in a real solid, liquid or vapour. Molecules are chosen to fill series, and some have never been made.", "series": ["Loss of X from SiF3X as a radical, in the gas", "Loss of CH2Ph from Si(CH2Ph)Z3 as a radical, in the gas"], "method": {"program": "The DFT code, in Gaussian basis sets, with all electrons and scalar relativity (X2C).", "structures": "Shapes, conformers and spins were searched with the learned potential OrbMol-v2. The lowest few of each spin were then relaxed in PBE0-D3(BJ), which also gave the harmonic vibrations. That used x2c-TZVPPall on C and H, and the energies' basis on other atoms.", "energies": "Single points on those structures, each with a search for lower electronic states, in x2c-TZVPPall (quadruple zeta from K on) with added diffuse functions, and with no counterpoise correction. Open shells are unrestricted, and so is a singlet where that lowers it. Each species has the spin that is lowest in ωB97M-V, which is the main method. ωB97M(2) is a double hybrid.", "CCSD(T)": "On restricted Hartree–Fock orbitals, in x2c-TZVPPall, plus MP2's change on going to x2c-QZVPPall with added diffuse functions. Hf to Hg instead have cc-pwCVTZ-PP and cc-pwCVQZ-PP, with core potentials. The valence is correlated, with any shells just under it, and the rest is frozen. It isn't extrapolated to a complete basis.", "thermal_terms": "An ideal gas at 1 bar, of rigid rotors with PBE0-D3(BJ)'s unscaled harmonic vibrations. The entropy of modes under about 100 cm⁻¹ is damped by Grimme's formula. Only one conformer counts, so entropies and free energies of floppy molecules are rough. All the methods share these terms, and the spin–orbit shift.", "charges_and_bond_orders": "Intrinsic charges and spin populations come from the DFT code's own form of intrinsic atomic orbitals, and bond orders are Wiberg–Mayer indices in similar orbitals.", "spin_orbit_coupling": "Only degenerate radicals' first-order lowering is counted, from their PBE0 orbitals, or for a free atom from the DFT code's built-in PBE atom."}, "check_against_measurements": "On 36 measured main-group bond enthalpies (nearly all to H, halogens or alkyls, and none of them to Ga or In), ωB97M-V is off by a mean of 10 kJ/mol (3.1%), and passes the marks that were set beforehand. Its changes between like molecules are 18% off, and 40 of the 40 clear ones have the right sign. The other methods' mean errors are PBE0-D3(BJ) 4.7% on 39, r²SCAN-D4 5.4% on 39, ωB97M(2) 3.3%, CCSD(T) 3.3% on 38. Cases that the two ωB97M functionals were probably fitted to don't count for those.", "check_of_the_search": "Of 139 random reactions that were searched again, with 2.5 times the effort and other random starts, 0 of 263 species and 2 of 32 saddles came out over 4 kJ/mol lower. The largest fall in a barrier was 41 kJ/mol (13%). The reaction enthalpies moved by a mean of 0.1 kJ/mol (0.04%). That leaves out 1 whose repeat hadn't ended.", "products_less_reactants": {"enthalpy_at_298_K_kJ_per_mol": {"ωB97M-V": 372.5, "PBE0-D3(BJ)": 348.7, "r²SCAN-D4": 331.1, "ωB97M(2)": 369.8, "CCSD(T)": 365.7}, "agreement": "The 5 values agree on its sign. They span 41 kJ/mol, or 11% of ωB97M-V's.", "its_parts_kJ_per_mol": {"ωB97M-V electronic energy": 385.1, "spin–orbit shift": 0.0, "PBE0-D3(BJ) zero-point energy": -13.7, "heating to 298 K": 1.0}, "PBE0-D3(BJ)_entropy_at_298_K_J_per_mol_K": 178, "ωB97M-V_Gibbs_energy_at_1_bar_kJ_per_mol": {"298 K": 319, "500 K": 281, "700 K": 242}, "D3(BJ)_dispersion's_part_of_PBE0's_value_kJ_per_mol": 11.3}, "the_broken_bond_in_PBE0-D3(BJ)": {"ligand": "CH2Ph", "distances_Å": {"Si–C": 1.84}, "bond_order": 0.83, "relaxed_force_constant_N_per_m": 313, "ligand's_intrinsic_charge_e": -0.29, "ligand's_Bader_charge_e": -0.66, "electronic_energy_to_part_the_unrelaxed_fragments_kJ_per_mol": 416, "their_relaxation_afterwards_kJ_per_mol": {"the rest": 0, "the ligand": -55}}, "ceilings_on_the_rate": {"method": "A rough ceiling, as no path was searched: the equilibrium constant, times the rate at which the two products would rejoin if every collision of hard spheres 5 Å across did so, and at most kT/h. A barrier to rejoining, a change of spin or the need to line up makes the real rate lower, perhaps by powers of ten. It's the forward rate alone, in the high-pressure limit, so a small molecule at a reactor's pressure can be far slower, and a surface far faster. The rates aren't checked against measurements, and an error of 10 kJ/mol changes one 8-fold at 300 °C. The methods share their entropies, whose error can be tenfold too, and isn't in the spread.", "200 °C": {"log10_of_the_rate_per_s": {"ωB97M-V": -21.8, "PBE0-D3(BJ)": -19.2, "r²SCAN-D4": -17.2, "ωB97M(2)": -21.5, "CCSD(T)": -21.0}, "spread_across_methods_in_powers_of_ten": 4.6, "in_ωB97M-V": {"set_by": "the products' parting", "ΔH_kJ_per_mol": 372, "log10_of_the_prefactor_of_exp(−ΔH/RT)_per_s": 19.2}}, "300 °C": {"log10_of_the_rate_per_s": {"ωB97M-V": -14.6, "PBE0-D3(BJ)": -12.4, "r²SCAN-D4": -10.8, "ωB97M(2)": -14.3, "CCSD(T)": -13.9}, "spread_across_methods_in_powers_of_ten": 3.8, "in_ωB97M-V": {"set_by": "the products' parting", "ΔH_kJ_per_mol": 371, "log10_of_the_prefactor_of_exp(−ΔH/RT)_per_s": 19.2}}, "400 °C": {"log10_of_the_rate_per_s": {"ωB97M-V": -9.5, "PBE0-D3(BJ)": -7.6, "r²SCAN-D4": -6.3, "ωB97M(2)": -9.3, "CCSD(T)": -8.9}, "spread_across_methods_in_powers_of_ten": 3.2, "in_ωB97M-V": {"set_by": "the products' parting", "ΔH_kJ_per_mol": 370, "log10_of_the_prefactor_of_exp(−ΔH/RT)_per_s": 19.2}}}, "species": [{"species": "Si(CH2Ph)F3", "name": "(benzyl)trifluorosilane", "formula": "C7H7F3Si", "spin": "singlet", "starts_relaxed": {"by the learned potential": 24, "by DFT, until clearly higher": 1}, "in_PBE0-D3(BJ)": {"bonds_to_the_centre": [{"ligand": "CH2Ph", "count": 1, "distances_Å": {"Si–C": 1.84}, "bond_order": 0.83, "relaxed_force_constant_N_per_m": 313, "ligand's_intrinsic_charge_e": -0.29}, {"ligand": "F", "count": 3, "distances_Å": {"Si–F": 1.58}, "bond_order": 0.68, "relaxed_force_constant_N_per_m": 565, "ligand's_intrinsic_charge_e": -0.55}], "angles_degrees": {"C–Si–F": [111, 112], "F–Si–F": [107]}, "centre's_charge_e": {"intrinsic": 1.94, "Bader": 3.21}, "dipole_moment_D": 2.32, "highest_filled_level_eV": -7.24, "orbital_gap_eV": 6.7, "zero_point_energy_kJ_per_mol": 337.9, "entropy_at_298_K_J_per_mol_K": 419, "strongest_harmonic_infrared_bands_[cm⁻¹,km/mol]": [[392, 69], [496, 37], [892, 223], [971, 327], [1254, 43]], "atoms_Å": "Si 0.000 0.000 0.000; C -1.332 -1.047 -3.136; C -1.263 -2.034 -4.106; C -0.051 -2.338 -4.707; C 1.091 -1.648 -4.329; C 1.020 -0.662 -3.358; C -0.192 -0.347 -2.752; C -0.263 0.704 -1.680; H -2.283 -0.818 -2.668; H -2.161 -2.566 -4.395; H 0.004 -3.108 -5.466; H 2.043 -1.877 -4.792; H 1.918 -0.129 -3.065; H 0.491 1.479 -1.839; H -1.236 1.204 -1.683; F -0.078 1.121 1.110; F 1.414 -0.687 0.131; F -1.089 -1.084 0.357"}}, {"species": "SiF3", "name": "silicon trifluoride", "formula": "F3Si", "spin": "doublet", "⟨S²⟩_in_ωB97M-V": 0.751, "starts_relaxed": {"by the learned potential": 16, "by DFT, until clearly higher": 3}, "in_PBE0-D3(BJ)": {"bonds_to_the_centre": [{"ligand": "F", "count": 3, "distances_Å": {"Si–F": 1.581}, "bond_order": 0.73, "relaxed_force_constant_N_per_m": 555, "ligand's_intrinsic_charge_e": -0.54}], "angles_degrees": {"F–Si–F": [108]}, "centre's_charge_e": {"intrinsic": 1.63, "Bader": 2.55}, "centre's_intrinsic_spin_population": 0.83, "dipole_moment_D": 1.11, "highest_filled_level_eV": -7.92, "orbital_gap_eV": 4.48, "zero_point_energy_kJ_per_mol": 22.1, "entropy_at_298_K_J_per_mol_K": 283, "strongest_harmonic_infrared_bands_[cm⁻¹,km/mol]": [[282, 20], [399, 58], [826, 75], [954, 371]], "atoms_Å": "Si 0.000 0.000 0.000; F -1.015 0.765 0.940; F -0.079 0.652 -1.438; F 1.459 0.234 0.562"}}, {"species": "CH2Ph", "name": "benzyl radical", "formula": "C7H7", "smiles": "[CH2]c1ccccc1", "spin": "doublet", "⟨S²⟩_in_ωB97M-V": 0.791}], "run_times": ["search over shapes, conformers and spins, with the learned potential OrbMol-v2, 3 runs (4 to 18 atoms): 33 to 38 s each on 4 vCPUs (AMD EPYC).", "PBE0-D3(BJ) relaxations and vibrations, in the DFT code (18 atoms): 92 s on 8 vCPUs (AMD EPYC).", "single points in four functionals, with PBE0's charges and bond orders, in the DFT code (18 atoms): 84 s on 8 vCPUs (AMD EPYC).", "PBE0-D3(BJ) relaxations and vibrations, in the DFT code, 2 runs (4 to 14 atoms): 34 to 91 s each on 4 vCPUs (AMD EPYC).", "single points in four functionals, with PBE0's charges and bond orders, in the DFT code, 2 runs (4 to 14 atoms): 13 to 86 s each on 4 vCPUs (AMD EPYC).", "CCSD(T) in a triple-zeta basis, and MP2 in a quadruple-zeta one, in the DFT code, 2 runs (14 to 18 atoms): 287 to 742 s each on 16 vCPUs (AMD EPYC).", "CCSD(T) in a triple-zeta basis, and MP2 in a quadruple-zeta one, in the DFT code (4 atoms): 16 s on 4 vCPUs (AMD EPYC).", "PBE0-D3(BJ) single points of the two unrelaxed fragments, in the DFT code (4 atoms): 8 s on 4 vCPUs (AMD EPYC)."]}